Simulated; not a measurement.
{"formula": "Sr2CaNbO6", "space_group": "C2/m", "property": "phonon spectrum", "method": {"name": "harmonic phonons by finite displacements in r²SCAN", "program": "Our DFT code for the forces and phonopy 4.13 for the dynamical matrices, with our own scripts for the force constants, their interpolation and the sums", "known_error": "In our tests of r²SCAN, 11 of 136 crystals with a measured structure had an imaginary mode, and in 7 crystals whose lowest mode was at 20i to 73i cm⁻¹, VASP's lay within 9 cm⁻¹ of it. Those tests had phonopy's usual interpolation, and not this one, which hasn't been tested against measurement. It's least sure for the softest sound waves, which it can make too stiff or too soft, above all in layers, chains or molecules."}, "notes": ["The force constants are from frozen waves at 6 distinct wavevectors, on a superlattice that is at least 11 Å across.", "The electrons are smeared by 0.15 eV, which weakens any anomaly that comes from the Fermi surface.", "The zone's boundary is listed only where a wave doubles the cell.", "The k-points can move a metal's low modes far: in our tests a denser mesh raised one by half in one metal, and made a large imaginary one real in another.", "The spectrum is that of this magnetic state, and weak moments that the real metal lacks could hide an instability.", "A negative frequency is an imaginary one.", "Wavevectors q are in the reciprocal axes of the conventional cell.", "The remaining notes are on the crystal's structure and ground state.", "r²SCAN can give a metal moments that are too large, or that the real one lacks, and can choose the wrong order."], "caution": "Some of these results are doubtful; see the notes after them.", "structure": {"cell": {"a": 10.099, "b": 5.891, "c": 5.895, "beta": 124.73}, "sites": [["Sr", "4i", 0.2471, 0, 0.7287], ["Ca", "2a", 0, 0, 0], ["Nb", "2d", 0, 0.5, 0.5], ["O", "4i", 0.2719, 0, 0.1738], ["O", "8j", 0.0555, 0.2646, 0.3262]], "relaxed_in": "r²SCAN", "starting_structure": "a calculated one from the Alexandria database"}, "values": {"has_imaginary_modes": true, "most_imaginary_frequency_cm-1": -134, "most_imaginary_at": "Γ", "highest_frequency_cm-1": 745, "optical_frequencies_at_gamma_cm-1": [-134, -127, 24, 98, 121, 121, 129, 142, 143, 143, 153, 189, 208, 244, 247, 277, 291, 301, 359, 382, 391, 485, 496, 525, 526, 539, 745], "frequencies_at_zone_boundary_cm-1": {"q = (0, 0, 1/2)": [-132, -72, -44, 45, 55, 55, 100, 109, 129, 138, 144, 162, 177, 188, 199, 213, 231, 241, 274, 275, 306, 339, 367, 407, 488, 489, 524, 540, 563, 697], "q = (1/2, 1/2, 1/2)": [-116, -78, 57, 68, 77, 93, 95, 110, 112, 132, 140, 156, 182, 212, 214, 222, 245, 268, 284, 288, 314, 331, 353, 408, 480, 503, 509, 526, 587, 695], "q = (1/2, 1/2, 0)": [-112, -78, -3, 42, 78, 85, 103, 114, 131, 140, 147, 183, 189, 199, 210, 234, 240, 255, 266, 270, 301, 344, 367, 385, 481, 506, 523, 548, 549, 694], "q = (1, 0, 1/2)": [-112, -74, -40, 13, 77, 78, 111, 121, 126, 127, 129, 174, 176, 186, 222, 227, 238, 257, 258, 287, 295, 339, 374, 394, 485, 494, 530, 539, 570, 697], "q = (1, 0, 0)": [-81, -52, -44, 48, 94, 96, 102, 119, 123, 147, 152, 165, 195, 203, 208, 223, 241, 255, 274, 287, 303, 310, 359, 427, 475, 498, 526, 530, 561, 698]}, "dispersion_cm-1": {"(ζ, 0, 0)": {"ζ = 0": [-134, -127, 0, 0, 0, 24, 98, 121, 121, 129, 142, 143, 143, 153, 189, 208, 244, 247, 277, 291, 301, 359, 382, 391, 485, 496, 525, 526, 539, 745], "ζ = 1/2*": [-101, -95, -29, 49, 72, 83, 107, 114, 116, 130, 138, 154, 186, 192, 194, 211, 218, 267, 274, 276, 295, 338, 376, 407, 488, 499, 527, 533, 537, 720], "ζ = 1": [-81, -52, -44, 48, 94, 96, 102, 119, 123, 147, 152, 165, 195, 203, 208, 223, 241, 255, 274, 287, 303, 310, 359, 427, 475, 498, 526, 530, 561, 698]}, "(0, ζ, 0)": {"ζ = 0": [-134, -127, 0, 0, 0, 24, 98, 121, 121, 129, 142, 143, 143, 153, 189, 208, 244, 247, 277, 291, 301, 359, 382, 391, 485, 496, 525, 526, 539, 745], "ζ = 1/2*": [-103, -46, 54, 68, 71, 75, 105, 119, 129, 133, 143, 153, 193, 207, 211, 220, 230, 264, 267, 289, 289, 357, 364, 384, 481, 506, 514, 548, 553, 697], "ζ = 1": [-81, -52, -44, 48, 94, 96, 102, 119, 123, 147, 152, 165, 195, 203, 208, 223, 241, 255, 274, 287, 303, 310, 359, 427, 475, 498, 526, 530, 561, 698]}, "(0, 0, ζ)": {"ζ = 0": [-134, -127, 0, 0, 0, 24, 98, 121, 121, 129, 142, 143, 143, 153, 189, 208, 244, 247, 277, 291, 301, 359, 382, 391, 485, 496, 525, 526, 539, 745], "ζ = 1/4*": [-131, -93, -33, 44, 78, 88, 94, 117, 120, 123, 136, 139, 156, 174, 197, 207, 218, 263, 265, 292, 296, 350, 376, 401, 488, 492, 524, 539, 542, 723], "ζ = 1/2": [-132, -72, -44, 45, 55, 55, 100, 109, 129, 138, 144, 162, 177, 188, 199, 213, 231, 241, 274, 275, 306, 339, 367, 407, 488, 489, 524, 540, 563, 697]}}, "density_of_states": {"bin_width_cm-1": 40, "percent_of_modes": [2, 7, 10, 11, 8, 9, 9, 6, 3, 5, 1, 0, 8, 6, 2, 0, 0, 3, 0], "percent_imaginary": 7.8}, "mean_frequency_cm-1": null, "zero_point_energy_meV_per_atom": null, "vibrational_entropy_J_per_K_mol_atoms": null, "isochoric_heat_capacity_J_per_K_mol_atoms": null}, "ground_state": {"method": "r²SCAN", "program": "our DFT code", "energy_above_hull_meV_per_atom": 109, "magnetic_order": "ferromagnetic"}, "notes_on_the_results": {"notes": ["For the interpolation, each force constant is shared among its pair's periodic images, with weights that fall as the seventh power of their distance, and the shares are then adjusted to meet Born and Huang's conditions of rotational invariance and zero stress. That leaves the modes at the superlattice's own wavevectors as they were calculated.", "The imaginary modes weren't calculated again with more k-points, although too few can make one where the bands are steep.", "There are imaginary modes at 6 of the 6 wavevectors that were calculated. The lowest calculated mode is 134i cm⁻¹ at Γ. It has 61% of its kinetic energy on Nb and 30% on O. Nb moves furthest. So in r²SCAN the crystal would distort at 0 K, but that functional can invent such a mode in a magnetic metal. In our test it gave a stable ferromagnet (hcp Co) a mode of about 250i cm⁻¹ in two codes, where PBEsol has a real one at 266 cm⁻¹.", "The sums over the modes don't count as values, since they need every mode to be real. With every imaginary mode, which is 7.8% of all, taken as a real one of the same size, the sums over the zone give a mean frequency of 259 cm⁻¹, a zero-point energy of 48.1 meV per atom, and at 298 K an entropy of 28.1 and a heat capacity of 21.2 J/(K·mol of atoms). The lowest gap in the spectrum runs from 427 to 475 cm⁻¹.", "It's calculated as a metal, without LO–TO splitting, so if the real crystal has a gap, the top of each band of modes may be too low.", "The forces are those of its calculated ferromagnetic order at 0 K.", "The dispersion's lines are in the reciprocal axes of the conventional cell, and run from Γ up to the wave that doubles the primitive cell. A point with * is interpolated, which is least sure for the lowest branches, and can make a real mode imaginary, or an imaginary one real.", "The remaining notes are on the crystal's structure and ground state.", "The crystal's carriers and moments are those of holes in its anions' p bands. A functional without exact exchange spreads such holes too far, and so can a hybrid on the same symmetric structure. A real crystal would probably trap them, on single anions or in bonds between two, and not be a magnetic metal."]}, "run_times": {"this_property": ["Our DFT code, r²SCAN single point, 85 runs (spin-polarised): from 20 s (10 atoms, 480 k-points) to 4.2 min (20 atoms, 240 k-points) on 16 vCPUs, summing to 2.0 h.", "phonopy, phonon spectrum and thermal properties from given force constants (10 atoms): 3 s on 4 vCPUs (AMD EPYC).", "phonopy, phonon spectrum and thermal properties from given force constants (10 atoms): 3 s on 1 vCPU (Intel Xeon).", "phonopy, phonon density of states from given force constants (10 atoms): 1 s on 1 vCPU (Intel Xeon).", "phonopy, phonon dispersion from given force constants (10 atoms): 1 s on 1 vCPU (Intel Xeon).", "Together these used 32 vCPU-hours."]}}